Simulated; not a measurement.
{"formula": "YPt", "space_group": "Pnma", "property": "relaxed structure and ground state", "method": {"name": "B3LYP", "program": "dft", "in_general": "The crystal is relaxed with density functional theory in a plane-wave PAW code, using B3LYP, a hybrid functional that was fitted to molecules, with a fifth of exact exchange, with spin. DFT starts from a learned potential's guess (PET-MAD or PET-OMat) where that lies near the starting structure, and from the starting structure too where the guess goes far. A few collinear magnetic orders are tried wherever a moment survives, and the relaxation keeps the starting symmetry unless such an order lowers it. All this is at 0 K, for perfectly ordered crystals, without zero-point energy, spin–orbit coupling, a Hubbard U or long-range dispersion forces. Here r²SCAN relaxes each crystal first and searches its magnetic orders. B3LYP then relaxes it again on a coarser k-mesh, and its energy is corrected to the usual mesh by the change that r²SCAN shows between the two. In HSE06, where we tested it, that leaves an error of about 2 meV per atom in an insulator, and up to 20 in a metal. Where both functionals give a crystal no moments and a gap of over 0.15 eV, and r²SCAN shows that the coarser mesh displaces its structure, that is corrected in the same way."}, "notes": ["B3LYP began from r²SCAN's result, and ran on a coarser k-mesh. Its energy is corrected to the usual mesh by the change that r²SCAN shows between the two, which in a metal leaves it uncertain by 5 to 20 meV per atom."], "structure": {"cell": {"a": 7.14, "b": 4.549, "c": 5.646}, "sites": [["Y", "4c", 0.1823, 0.25, 0.1406], ["Pt", "4c", 0.0442, 0.25, 0.6575]], "relaxed_in": "B3LYP", "starting_structure": "a calculated one from the Materials Project", "before_relaxation": {"space_group": "Pnma", "cell": {"a": 7.046, "b": 4.514, "c": 5.552}, "sites": [["Y", "4c", 0.182, 0.25, 0.1396], ["Pt", "4c", 0.0428, 0.25, 0.6529]]}}, "values": {"volume_Å3_per_atom": 22.92, "density_g_per_cm3": 10.29, "formation_energy_eV_per_atom": -1.569, "band_gap_eV": 0.0, "magnetic_order": "none"}, "notes_on_the_results": {"notes": ["Relaxed YPt: space group Pnma, 8 atoms in the primitive cell, 22.92 Å³ per atom, 10.29 g/cm³", "Neighbours: Y has 7 Pt at 2.90 to 3.08 Å. Pt has 7 Y at 2.90 to 3.08 Å and 2 Pt at 2.96 Å. The shortest Y–Y distance is 3.75 Å.", "Formation energy: −1.569 eV per atom, from hcp Y (space group P6_3/mmc, antiferromagnetic in the lowest state that our search found in B3LYP, unlike the real metal) and fcc Pt (space group Fm-3m, ferromagnetic in the lowest state that our search found in B3LYP, unlike the real metal).", "Magnetism: no moments. No lower state with moments came from a search in r²SCAN, or from a start with high spins in B3LYP.", "r²SCAN had relaxed the crystal to 22.06 Å³ per atom.", "Band gap (B3LYP): none, so it is a metal."]}, "run_times": {"this_calculation": ["r²SCAN single point, 9 runs: from 4 s (8 atoms, 90 k-points) to 44 s (16 atoms, 96 k-points, spin-polarised, light settings) on 4 vCPUs, summing to 2.5 min.", "r²SCAN single point (8 atoms, 180 k-points, spin-polarised, light settings): 3 s on one H100 GPU.", "r²SCAN single point, 4 runs: from 6 s (8 atoms, 180 k-points, spin-polarised, light settings) to 17 s (16 atoms, 96 k-points, spin-polarised, light settings) on 16 vCPUs, summing to 39 s.", "r²SCAN relaxation (8 atoms, 224 k-points, 5 steps): 16 s on 4 vCPUs (Intel Xeon 6975P-C).", "B3LYP single point, 3 runs (8 atoms, 90 k-points): from 1.7 min to 6.2 min (spin-polarised) on 16 vCPUs (Intel Xeon), summing to 13 min.", "B3LYP relaxation (8 atoms, 90 k-points, 6 steps): 9.3 min on 16 vCPUs (Intel Xeon).", "Together these used 6.2 vCPU-hours and 3 s of an H100."]}}